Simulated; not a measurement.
{"step": "SiClI2* → SiClI* + I*", "face": "NiSi(111)", "about": "Part of a network of reactions for the thermal atomic layer deposition of NiSi on itself. The slab was cut from the crystal at rev-vdW-DF2's lattice (a = 5.156, b = 3.364, c = 5.600 Å), and is 8.2 Å thick, with its lowest 57% of atoms held and Ni and Si outermost. In rev-vdW-DF2 it had the lowest surface energy, by only 1 to 3%, of 39 endings of 9 low-index faces that aren't polar, each in its smallest cell, at chemical potentials midway between those of the film's equilibria with its two neighbouring solids. In rev-vdW-DF2's tests of this slab with Cl, CO and an adatom, a finer k-mesh than the energies' moved an energy of adsorption by up to 0.01 eV (0.8%), a wider cell (where the site was the same) by 0.009 eV (0.7%), and more held layers by 0.03 eV (2.3%), where the percentages are of those energies' mean size.", "method": "Plane-wave PAW DFT in our DFT code. rev-vdW-DF2 made the structures and vibrations, from starts that learned potentials proposed, and r²SCAN+rVV10, optB88-vdW and RPBE are single points on those structures. optB88-vdW is close kin to rev-vdW-DF2, so their agreement shows little, and RPBE has no dispersion, so it binds large fragments too weakly. A star marks what is adsorbed. Each fragment is alone in its cell on a clean face, where a film that grows is crowded and rough. Energies are electronic, with no zero-point energy unless they say so. The slab is Ni42Si48, with its lowest 51 atoms held, in a cell of 1.16 nm² by 25 Å, with a dipole correction. Its k-mesh is 2×2 shifted for structures and 3×3 shifted for energies, which are extrapolated from a Gaussian smearing of 0.2 eV. Each energy had a search for lower electronic states. rev-vdW-DF2's also tested for a magnet, and the other methods have spin only where it found one. Wavenumbers are with the slab held still, so by the reduced mass the stretch of a bond to one of its atoms is too low, by up to about half where that atom is much the lighter. Reactants and products are each at their lowest found, and apart, from runs that aren't among those timed here. Atoms count as bonded within 1.22 times the sum of their covalent radii plus 0.1 Å, and hollows of different stacking aren't told apart.", "search": "The learned potential PET-MAD began 18 scans and 40 guesses with the bonds half made, and refined the lowest, which it also tried at 24 other places. Another learned potential climbed from 32 copies of the lowest tops. DFT tried 3 of the lowest paths, and a lower one may exist. Moves between sites and conformers are taken to be faster than the step. One calculator jumped between all these structures, which is the likely cause of any warning on its trajectory's energy.", "known_errors": ["Against 15 barriers of small molecules on Ru, Rh, Ir and NiAl, derived from measurements (three are those of functionals that match molecular beams, one of them RPBE), the mean absolute error was 0.41 eV (46% of the mean size) in rev-vdW-DF2, 0.50 (55%) in r²SCAN+rVV10, 0.35 (39%) in optB88-vdW and 0.16 (18%) in RPBE. On average rev-vdW-DF2 put the 7 from the gas 0.56 eV (77%) too low, the 5 splittings on the surface 0.29 eV (31%) too low and the 3 recombinations 0.28 eV (22%) too high. In rev-vdW-DF2, 29 differences between them of over 0.2 eV (0.87 on average) were 58% off, and 86% had the right sign. So rev-vdW-DF2 missed our pass mark (0.2 eV and 25%, with differences under 50% off and 85% right in sign). RPBE met it. Trends between faces are barely tested. No measured case had a halogen, a precursor or a large ligand, or was on Mo or a silicide.", "A random 162 steps were searched again on PET-MAD alone, about three times as hard and from another seed. In rev-vdW-DF2 its top was over 0.1 eV lower (about 14% of a typical barrier) in 24, and that much higher in 11. Only 10 of the lower ones were converged saddles that lead to the products, and those were at most 0.5 eV lower.", "As a test of the program alone, VASP made r²SCAN+rVV10 single points on the same structures for 1099 steps of smaller fragments without spin. Its barriers differed from our DFT code's by a mean 0.004 eV (0.6% of their mean size), and by at most 0.03."], "outcome": "The top is a saddle that was converged on DFT's forces, with a negative curvature along its mode. DFT relaxations from its two sides gave the structures before and after it. Those could stop at 0.05 eV/Å, so either may be a shelf and no true minimum.", "top_above_the_reactants_eV": {"rev-vdW-DF2": 0.06, "r²SCAN+rVV10": 0.06, "optB88-vdW": 0.05, "RPBE": 0.11, "range": "0.06 eV, of values near zero (0.01 eV without RPBE)"}, "reaction_energy_eV": {"rev-vdW-DF2": -0.74, "r²SCAN+rVV10": -1.05, "optB88-vdW": -0.66, "RPBE": -0.73, "range": "0.39 eV, 49% of their mean size (0.39 eV without RPBE)", "signs": "agree"}, "rates": {"about": "By transition-state theory, at kT/h over the highest in free energy of the top and the two sides, with no tunnelling, diffusion or count of equivalent paths. Where two fragments meet, a constant is per site, and is to be multiplied by both coverages. The adsorbate's atoms vibrate harmonically on a rigid slab, with imaginary modes and those under 50 cm⁻¹ raised to that, which understates the entropy of what is loosely bound.", "°C": [200, 300, 400], "forward": {"rev-vdW-DF2_zero_point_change_to_the_top_eV": -0.01, "rev-vdW-DF2_prefactor_over_the_top_at_300_°C_per_s": "3.7e+12", "log10_rate_constant_per_s": {"rev-vdW-DF2": [12.0, 12.1, 12.2], "r²SCAN+rVV10": [12.0, 12.1, 12.2], "optB88-vdW": [12.1, 12.2, 12.3], "RPBE": [11.5, 11.7, 11.8], "range": [0.6, 0.5, 0.5], "range_without_RPBE": [0.1, 0.1, 0.1]}}, "backward": {"rev-vdW-DF2_zero_point_change_to_the_top_eV": -0.01, "rev-vdW-DF2_prefactor_over_the_top_at_300_°C_per_s": "4.2e+12", "log10_rate_constant_per_s": {"rev-vdW-DF2": [4.2, 5.7, 6.7], "r²SCAN+rVV10": [0.8, 2.9, 4.3], "optB88-vdW": [5.0, 6.4, 7.3], "RPBE": [3.7, 5.3, 6.4], "range": [4.2, 3.5, 3.0], "range_without_RPBE": [4.2, 3.5, 3.0]}}}, "in_rev-vdW-DF2": {"apart": {"SiClI2*": "Si to 1 Ni; I to 1 Si", "SiClI*": "Si to 1 Ni and 3 Si; I to 1 Si", "I*": "I to 1 Si"}, "along_the_path": {"before": {"eV_against_the_top_on_the_structures_mesh": -0.06, "parting_Si2–I3_Å": 2.77, "bonded": "Si to 1 Ni; I to 1 Si"}, "top": {"eV_against_the_top_on_the_structures_mesh": 0.0, "parting_Si2–I3_Å": 3.26, "bonded": "Si to 1 Ni; I to 1 Si"}, "after": {"eV_against_the_top_on_the_structures_mesh": -0.41, "parting_Si2–I3_Å": 4.33, "bonded": "Si to 1 Ni and 1 Si; I to 1 Si (×2)"}}, "at_the_top": {"bonds_to_the_slab_Å": {"Si2–Ni(s)": [2.15], "I3–Si(s)": [2.57]}, "own_bonds_Å": {"Cl1–Si2": 2.07, "Si2–I4": 2.5}, "bader_charge_e": -0.23, "bader_charges_e": {"Cl1": -0.72, "Si2": 1.3, "I3": -0.41, "I4": -0.4}, "work_function_eV": {"clean": 4.92, "with_it": 4.95}, "d_band_centre_of_the_bonded_atoms_when_clean_eV": -2.02, "largest_move_of_a_slab_atom_Å": 0.11, "wavenumbers_cm-1": "65i 17 27 37 43 67 88 108 128 172 369 521", "structure_Å": "Cl1 0.00 0.00 3.30; Si2 0.75 1.32 1.88; I3 -1.03 3.98 2.50; I4 2.91 2.15 2.83; Ni(s) 0.25 1.46 -0.21; Si(s) -0.37 3.75 0.03"}}, "notes_on_the_results": {"doubts": ["SiClI* moves an atom of the slab by 0.89 Å, so it doesn't simply lie on the face as that was cut."]}, "run_times": ["a search for a fragment's poses with the learned potential PET-MAD (94 atoms): 598 s on 16 vCPUs (AMD EPYC).", "a search for a step's saddles with the learned potential PET-MAD (94 atoms): 802 s on 16 vCPUs (AMD EPYC).", "rev-vdW-DF2 search for a saddle and its ends in our DFT code, with the learned potential PET-MAD choosing the steps (94 atoms): 728 s on 16 vCPUs (AMD EPYC).", "rev-vdW-DF2 relaxation of a slab in our DFT code (90 atoms): 40 s on 16 vCPUs (AMD EPYC).", "rev-vdW-DF2 single point on a slab in our DFT code, with a search for lower electronic states, 3 runs (90 to 94 atoms): 27 to 334 s each on 16 vCPUs (AMD EPYC).", "r²SCAN+rVV10 single point on a slab in our DFT code, with a search for lower electronic states, 2 runs (90 to 94 atoms): 126 to 280 s each on 16 vCPUs (AMD EPYC, Intel Xeon).", "optB88-vdW single point on a slab in our DFT code, with a search for lower electronic states, 2 runs (90 to 94 atoms): 44 to 96 s each on 16 vCPUs (AMD EPYC, Intel Xeon).", "RPBE single point on a slab in our DFT code, with a search for lower electronic states, 2 runs (90 to 94 atoms): 29 to 46 s each on 16 vCPUs (AMD EPYC).", "searches for saddles and their ends with a learned potential, and not DFT (94 atoms): 5 s on one shared H100.", "rev-vdW-DF2 force constants of an adsorbate by finite differences in our DFT code (94 atoms): 1,196 s on 16 vCPUs (Intel Xeon)."]}